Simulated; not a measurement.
{"formula": "ZnAl2TeSe3", "space_group": "P1", "property": "second-order optical susceptibility", "method": {"name": "r²SCAN perturbation theory to third order, for the electrons at low frequency with the ions held, on the structure from r²SCAN+rVV10", "program": "The DFT code, with our own scripts for the figures over directions", "known_error": "In our tests on 17 crystals with gaps over 1.5 eV in r²SCAN, a main entry was typically 15% from the one measured with infrared light and at worst 3 times it, in NaNO₂, and small entries were far rougher."}, "notes": ["The response has local fields but no excitons, and keeps r²SCAN's own gap, which is about 2.4 eV on its k-mesh, though a mesh can miss the band edges.", "d is half of χ⁽²⁾, in Voigt's notation with x along a and y in the plane of a and b. Symmetry, and Kleinman's at low frequency, gives the entries that aren't listed, and all change sign in the inverted crystal.", "A powder's d is Kurtz and Perry's root mean square over orientations, which ignores phase matching. The largest d is a size, without its sign.", "The values leave out spin–orbit coupling.", "The remaining notes are on the crystal's structure and ground state.", "The gap in r²SCAN+rVV10 is typically 20 to 30% too narrow, by our tests."], "values": {"powder_d_pm_per_V": 16.9, "largest_d_with_pump_and_harmonic_polarised_alike_pm_per_V": 26.0, "light_polarised_for_that_d": "at θ = 53° from z and φ = 47° from x", "d_pm_per_V": {"d14": 19.4, "d11": 4.02, "d32": 3.75, "d13": 3.23, "d33": 2.62, "d31": -2.02, "d16": -0.59, "d22": 0.39, "d23": -0.29, "d12": -0.24}, "refractive_indices_for_light_polarised": {"at θ = 65° from z and φ = 41° from x": 2.465, "at θ = 67° from z and φ = −61° from x": 2.479, "at θ = 35° from z and φ = 172° from x": 2.488}, "miller_ratio_pm_per_V": 0.124}, "structure": {"cell": {"a": 5.656, "b": 5.677, "c": 6.763, "alpha": 113.44, "beta": 113.76, "gamma": 91.06}, "sites": [["Zn", "1a", 0, 0, 0], ["Al", "1a", 0.2241, 0.7376, 0.4853], ["Al", "1a", 0.4845, 0.5175, 0.0025], ["Te", "1a", 0.618, 0.1393, 0.7199], ["Se", "1a", 0.1069, 0.6142, 0.7402], ["Se", "1a", 0.377, 0.3851, 0.2583], ["Se", "1a", 0.8605, 0.882, 0.2575]], "relaxed_in": "r²SCAN+rVV10", "starting_structure": "a calculated one from the Open Quantum Materials Database"}, "ground_state": {"method": "r²SCAN+rVV10", "program": "dft", "energy_above_hull_meV_per_atom": 14, "magnetic_order": "none"}, "notes_on_the_results": {"notes": ["Miller's ratio is the powder's d over the cube of the mean linear susceptibility. The run bounds its own numerical error at 0.02 pm/V in an entry of d."]}, "run_times": {"this_property": ["r²SCAN DFPT Raman tensors and χ⁽²⁾ with their ground state (7 atoms, 4×4×4 k-mesh, 294-point k-mesh for the density and further k-points of its own for the field's response): 5.6 min on 16 vCPUs (Intel Xeon)."]}}